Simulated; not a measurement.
{"formula": "SrCa2S3", "space_group": "P-3m1", "property": "lattice thermal conductivity", "of": {"temperature_K": 600}, "method": {"name": "the phonons' Boltzmann equation with three-phonon, four-phonon and isotope scattering, and wave-like tunnelling between branches, on forces from r²SCAN", "program": "The DFT code, phono3py 4.13 and FourPhonon 1.3, with our own scripts for the force constants", "known_error": "In our test of r²SCAN near 300 K on 44 crystals that are bonded in three dimensions, it lay typically 13% above single crystals' measured values and 50% above polycrystals', and one in ten was off by a factor of 2."}, "notes": ["Sr and Ca are ordered here on sites with like surroundings, over which a real sample may mix them at random. The conductivity is the ordered model's. Scattering by disorder is left out, so the disordered alloy's may be several times lower, above all where it mixes unlike masses.", "The conductivity is a mean over directions, for the perfect lattice as it is at 0 K, whether or not that survives to this temperature.", "The force constants were fitted to the forces in 124 randomly displaced supercells, with Born charges found by perturbation theory with r²SCAN.", "The strongest bonds set the cubic forces' share, which says little of a loosely held atom.", "The carriers' medians are weighted by the heat that each mode carries, and that of the free path needn't be the product of the other two. These medians follow whichever modes still carry the heat, so more scattering can raise them.", "Branches are counted from the lowest at each wavevector.", "The phonons' mesh has 2,023 wavevectors, and a listed mode's share of the heat is that of all its equivalent wavevectors together. The modes nearest Γ also stand for the longer waves that the mesh misses, so their shares, and those of the lowest frequencies, depend on the mesh. The four-phonon rates are sampled at random, so the lifetime and share of a mode that is scattered mostly that way can be far off.", "Tunnelling between branches is in the conductivity, and is left out of the shares of the heat and of the medians.", "An element's sites are numbered in the order in which the structure lists them.", "Wavevectors q are in the reciprocal axes of the conventional cell.", "The remaining notes are on the crystal's structure and ground state.", "The gap in r²SCAN is typically 20 to 30% too narrow, by our tests."], "values": {"conductivity_W_per_m_K": 4.2, "conductivity_by_axis_W_per_m_K": {"a": 4.6, "b": 4.6, "c": 3.4}, "isotopically_pure_conductivity_W_per_m_K": 4.2, "conductivity_in_100_nm_grains_W_per_m_K": 3.2, "conductivity_by_axis_within_one_100_nm_grain_W_per_m_K": {"a": 3.7, "b": 3.7, "c": 2.4}, "frequency_below_which_heat_is_carried_in_100_nm_grains_cm-1": {"50%": 105, "90%": 200}, "percent_of_heat_by_the_lowest_three_branches_in_100_nm_grains": 55, "lattice_thermal_diffusivity_mm2_per_s": 2.5, "isochoric_heat_capacity_MJ_per_m3_K": 1.66, "heat_carriers": {"median_free_path_nm": 12, "median_speed_km_per_s": 2.8, "median_lifetime_ps": 4.2, "percent_of_heat_capacity_that_carries_half_the_heat": 3.1}, "frequency_below_which_heat_is_carried_cm-1": {"50%": 86, "90%": 175}, "percent_of_heat_by_frequency_cm-1": {"0 to 25": 11, "25 to 50": 19, "50 to 75": 15, "75 to 100": 13, "100 to 125": 12, "125 to 150": 11, "150 to 175": 10, "175 to 200": 2, "200 to 225": 1, "225 to 250": 2, "over 250": 5}, "percent_of_heat_by_branch": {"1": 27, "2": 17, "3": 20, "4": 7, "5": 6, "6": 4, "7 to 18": 19}, "modes_that_carry_the_most_heat": [{"branch": 2, "at": "q = (1/17, 0, 1/7)", "equivalent_wavevectors": 6, "frequency_cm-1": 24, "speed_km_per_s": 3.2, "lifetime_ps": 120, "percent_of_heat": 3.9}, {"branch": 1, "at": "q = (1/17, 0, 1/7)", "equivalent_wavevectors": 6, "frequency_cm-1": 24, "speed_km_per_s": 3.2, "lifetime_ps": 93, "percent_of_heat": 3.2}, {"branch": 1, "at": "q = (1/17, 1/17, 0)", "equivalent_wavevectors": 6, "frequency_cm-1": 31, "speed_km_per_s": 3.2, "lifetime_ps": 79, "percent_of_heat": 2.4}, {"branch": 3, "at": "q = (1/17, 0, 0)", "equivalent_wavevectors": 6, "frequency_cm-1": 33, "speed_km_per_s": 6.0, "lifetime_ps": 14, "percent_of_heat": 1.9}, {"branch": 3, "at": "q = (0, 0, 1/7)", "equivalent_wavevectors": 2, "frequency_cm-1": 28, "speed_km_per_s": 5.8, "lifetime_ps": 46, "percent_of_heat": 1.9}, {"branch": 3, "at": "q = (0, 1/17, 1/7)", "equivalent_wavevectors": 6, "frequency_cm-1": 43, "speed_km_per_s": 5.8, "lifetime_ps": 13, "percent_of_heat": 1.4}, {"branch": 1, "at": "q = (2/17, 1/17, 1/7)", "equivalent_wavevectors": 12, "frequency_cm-1": 49, "speed_km_per_s": 2.9, "lifetime_ps": 32, "percent_of_heat": 1.3}, {"branch": 1, "at": "q = (1/17, 1/17, 2/7)", "equivalent_wavevectors": 12, "frequency_cm-1": 44, "speed_km_per_s": 3.1, "lifetime_ps": 26, "percent_of_heat": 1.2}], "heat_capacity_weighted_anharmonic_linewidth_percent_of_frequency": 2.3, "that_linewidth_without_four_phonon_scattering_percent": 1.2, "cubic_forces_at_classical_thermal_displacements_percent_of_harmonic": 25, "four_phonon_percent_of_heat_carrying_phonons_scattering": 18, "tunnelling_percent_of_conductivity": 5}, "structure": {"cell": {"a": 4.109, "c": 10.075}, "sites": [["Sr", "1a", 0, 0, 0], ["Ca", "2d", "1/3", "2/3", 0.339], ["S", "1b", 0, 0, 0.5], ["S", "2d", "1/3", "2/3", 0.8215]], "relaxed_in": "r²SCAN", "starting_structure": "a calculated one from the Open Quantum Materials Database"}, "ground_state": {"method": "r²SCAN", "program": "dft", "energy_above_hull_meV_per_atom": 12, "magnetic_order": "none"}, "notes_on_the_results": {"notes": ["The conductivity would be 31% higher without four-phonon scattering, and 1% lower in the relaxation-time approximation.", "Our own correction for the longest sound waves, which phono3py's mesh samples poorly, gives 7% of the conductivity.", "The grains' walls are taken to scatter every phonon. The conductivity in grains includes 0.21 W/(m K) of tunnelling, which was calculated again with the walls' scattering added to the modes' widths. The values by axis within one grain include tunnelling.", "Tunnelling isn't calculated again for the mean values without four-phonon scattering and with one isotope of each element, but is held at 0.21 W/(m K).", "By the fitted force constants, the lowest optical mode at Γ is 105 cm⁻¹, moving the atoms mostly perpendicular to c, with 53% of its kinetic energy on Sr, 29% on Ca and 18% on S (18% on S1); and the lowest mode of the waves that double the cell, at A, is 57 cm⁻¹, moving the atoms mostly perpendicular to c, with 64% of its kinetic energy on Sr, 25% on S (25% on S2) and 11% on Ca. A mode can be low because its atoms are heavy, so these shares needn't show which atom is held most loosely.", "A separate calculation of its harmonic spectrum, by frozen waves, found no imaginary mode at its own wavevectors."]}, "run_times": {"this_property": ["Drawing of randomly displaced supercells: 1 s on 4 vCPUs (AMD EPYC).", "r²SCAN single point, 122 runs: from 9 s (18 atoms, 16 k-points) to 24 s (30 atoms, 12 k-points) on 4 vCPUs (AMD EPYC), summing to 31 min.", "r²SCAN single point, 6 runs: from 8 s (18 atoms, 48 k-points) to 20 s (30 atoms, 36 k-points) on 16 vCPUs (AMD EPYC), summing to 79 s.", "r²SCAN DFPT permittivity and Born charges with their ground state (6 atoms, 72 k-points, further k-points of its own for the field's response): 18 s on 4 vCPUs (AMD EPYC).", "phono3py and FourPhonon, phonon Boltzmann transport with three-phonon scattering and randomly sampled four-phonon processes, after a fit of force constants to given forces (6 atoms, 2,023 three-phonon q-points): 2.7 min on 16 vCPUs (AMD EPYC).", "Together these used 3.1 vCPU-hours."]}}